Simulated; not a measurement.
{"formula": "Sb2S3", "space_group": "C2/m", "property": "point defect", "of": {"defect": "interstitial S"}, "method": {"name": "r²SCAN+rVV10 supercell at one k-point, searched from several starting structures in PBEsol, corrected for its size, and set against HSE06's band edges", "program": "VASP 6.6.1, with our DFT code for the band edges and the permittivity, and pydefect 0.10.1 for the correction"}, "notes": ["Charges from +2 to −2 were calculated, in a supercell of 50 atoms whose images lie 11.2 Å apart. There, at one mean-value k-point, away from Γ, VASP relaxed 19 defect structures with PBEsol, and then, with r²SCAN+rVV10, the best at each charge that the defect held. A relaxation stops, often at its first step in the second functional, once it is predicted to gain under 4 meV more in the first or 8 meV in the second, and that gain is counted. One that runs out of steps may have up to 50 meV left. The size correction (after Kumagai and Oba) uses a static permittivity of 9 to 70 by axis.", "Each charge's spin was chosen at a k-point that splits degenerate levels, and in PBEsol unless another came close there, so a higher one may be the true one. Only its likeliest places were calculated, so a lower one may have been missed. Only the nearest neighbours are listed, so longer bonds may be left out.", "The remaining notes are on the crystal's structure and ground state.", "The gap in r²SCAN+rVV10 is typically 20 to 30% too narrow, by our tests."], "caution": "The crystal's structure or ground state is in some doubt; see the notes after the results.", "structure": {"cell": {"a": 13.762, "b": 3.805, "c": 11.176, "beta": 80.95}, "sites": [["Sb", "4i", 0.1284, 0, 0.4894], ["Sb", "4i", 0.2847, 0, 0.8319], ["S", "4i", 0.1342, 0, 1.0729], ["S", "4i", 0.2925, 0, 0.3682], ["S", "4i", 0.4263, 0, 0.6556]], "relaxed_in": "r²SCAN+rVV10", "starting_structure": "a guess, made by putting other elements into a known structure and scaling its cell"}, "values": {"host_band_gap_eV": 1.61, "stable_charges": [2, 0, -2], "transition_levels": [{"charges": "+2/0", "above_valence_band_eV": 0.41, "below_conduction_band_eV": 1.2}, {"charges": "0/-2", "above_valence_band_eV": 1.03, "below_conduction_band_eV": 0.58}], "formation_energy_with_fermi_level_at_valence_band_top_eV": {"+2": -0.44, "+1": 0.11, "0": 0.38, "-2": 2.44}, "formation_energy_with_fermi_level_in_mid_gap_eV": 0.38, "growth_for_these_energies": {"favours_the_defect": "most", "chemical_potentials_from_elements_at_0_K_eV": {"S": -0.21}, "in_equilibrium_with": ["solid SbS₂ (structure by analogy)"]}, "opposite_growth": {"chemical_potentials_from_elements_at_0_K_eV": {"S": -0.39}, "in_equilibrium_with": ["solid SbS (structure by analogy)"], "adds_to_formation_energy_eV": 0.18}, "capture_of_a_carrier": {"charge_before": 2, "captures": "electron", "zero_phonon_line_eV": 1.06, "relaxation_energy_eV": 1.13, "mean_phonon_energy_meV": null, "huang_rhys_factor": null, "classical_barrier_to_nonradiative_capture_eV": null, "emission_peak_if_radiative_eV": null, "emission_width_at_300_K_eV": null}}, "ground_state": {"method": "r²SCAN+rVV10", "program": "our DFT code", "energy_above_hull_meV_per_atom": 50, "magnetic_order": "none"}, "notes_on_the_results": {"notes": ["Aligned by the mean electrostatic potential, HSE06's valence-band top lies 0.23 eV below r²SCAN+rVV10's, and its conduction-band bottom 0.16 eV above r²SCAN+rVV10's, whose gap is 1.21 eV with the supercell's settings. These values leave out spin–orbit coupling, which narrows the ground state's gap by 0.04 eV. Unless it is said below, a deep level stays put while those edges move, so its depth changes by that edge's shift.", "The level (+2/0) takes more than one electron at once (negative U), and there the charge +1 lies 0.14 eV higher. The level (0/−2) takes more than one electron at once (negative U), and there the charge −1 lies 0.77 eV higher with its hole self-trapped (and its self-interaction taken out).", "At a charge of −2, it has 2 Sb at 2.50 Å, and 2 Sb atoms have moved 1.0 Å towards it. At a charge of 0, it has 1 S at 2.03 Å, and one S atom has moved 1.2 Å off its site. At a charge of +2, it has 2 S at 2.08 Å.", "From its element at 0 K, whatever else that would form, it costs 0.21 eV less.", "At a charge of +2 the defect can capture an electron from the conduction-band bottom, which frees 1.06 eV. The atoms then rearrange, by 21.3 amu^½ Å in mass-weighted distance, and give 1.13 eV to phonons, which is more than that, so it gives off no light. Of that relaxation, 0.06 eV is the correction for the cell's size, mostly for the ions' polarisation beyond it. The motion and its forces are only those within the cell. An atom moves by 1.5 Å or more, so that distance is too long if a like site lies nearer. By the forces that set off that motion, the phonons' mean energy is 9 meV, and so the Huang–Rhys factor is 120. The two states' parabolas cross 0.00 eV up, which is the classical barrier to capture without light. Any error in HSE06's gap passes into these energies. This capture is at the level (+2/+1), 0.55 eV above the valence-band top and 1.06 eV below the conduction-band bottom. That isn't among the levels above, since the state at a charge of +1 misses being stable by 0.14 eV where it comes nearest. In that state, with one unpaired electron and 51% of the atoms' spin on two S, it has 1 S at 1.99 Å, and one S atom has moved 1.1 Å off its site. One pair of parabolas doesn't describe so long a move, so the phonons' energy, the Huang–Rhys factor and the barrier can't be trusted. In our tests in GaN, this method's emission peaks were 0.15 to 0.9 eV too low.", "With the Fermi level at the valence-band top, the formation energy is 2.18 eV at a charge of −1. By these runs that charge is never stable.", "With the Fermi level less than 0.22 eV above the valence-band top, or less than 0.39 eV below the conduction-band bottom, its energy is below zero, so it would form until it had pushed the Fermi level back.", "The remaining notes are on the crystal's structure and ground state.", "The crystal's relaxation moved far from the starting structure.", "Started from a learned potential's guess instead, DFT relaxes the crystal into another form, with space group C2/m and 26.08 Å³ per atom, which is 12 meV per atom lower.", "The crystal lies 50 meV per atom above another structure of this formula, one from the Materials Project in space group Pnma."], "on_the_method": {"known_error": "This sort of defect wasn't checked systematically, but donors' levels deeper than 0.1 eV were 0.4 eV from measured ones on average, and anion vacancies' 0.6 eV; formation energies were 0.5 eV off for Schottky and Frenkel pairs, nearly all in halides, and a like calculation of neutral oxygen vacancies was 0.8 eV off."}}, "run_times": {"this_property": ["Our DFT code, r²SCAN single point, 2 runs (10 atoms): 7 s (36 k-points) and 14 s (144 k-points) on 4 vCPUs (AMD EPYC).", "Our DFT code, r²SCAN single point with band energies (10 atoms, 36 k-points, bands at 98 k-points): 6 s on 16 vCPUs (AMD EPYC).", "Our DFT code, r²SCAN single point with band energies, 2 runs (10 atoms, 36 k-points): 9 s (bands at 15 k-points) and 12 s (bands at 31 k-points) on 4 vCPUs (AMD EPYC).", "Our DFT code, HSE06 single point with band energies (10 atoms, 60 k-points, bands at 3 k-points): 2.5 min on 16 vCPUs (AMD EPYC).", "Our DFT code, r²SCAN single point with band energies (10 atoms, 96 k-points, bands at 4 k-points): 12 s on 4 vCPUs (Intel Xeon).", "Our DFT code, r²SCAN DFPT Γ-point phonons, permittivity and Born charges with their ground state (10 atoms, 96 k-points, further k-points of its own for the field's response): 47 s on 16 vCPUs (AMD EPYC).", "Our DFT code, r²SCAN DFPT Γ-point phonons with their ground state (10 atoms, 405 k-points): 82 s on 16 vCPUs (AMD EPYC).", "pydefect, finite-size charge corrections, 23 runs: 2 to 10 s each on 4 vCPUs (AMD EPYC), summing to 66 s.", "Its runs, timed or not, include those on the perfect crystal, and any on an element, but not those behind its hull of competing phases."]}}